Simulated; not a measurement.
{"defect": "In in place of P (an antisite)", "place": "8.1 Å into the InP from interface 1, the (001) interface of In₀.₅Ga₀.₅As under InP", "stack": "In₀.₅Ga₀.₅As on InP(001)", "series": ["In on the P site of InP in a stack of In₀.₅Ga₀.₅As on InP(001), by its depth at interface 1, the (001) interface of In₀.₅Ga₀.₅As under InP"], "model": "The clean cell has 192 atoms and is 11.8 × 11.8 Å in the plane. It repeats 19 Å of In₀.₅Ga₀.₅As and 16 Å of InP, with no vacuum. The cell is a coherent (001) superlattice of 19 Å of In₀.₅Ga₀.₅As and 16 Å of InP, with InP's r²SCAN lattice constant in the plane (a = 5.907 Å). The In₀.₅Ga₀.₅As is stretched by 0.3%. An alloy is ordered, so that each site's four neighbours have their sublattice's mean composition, and its band edges differ somewhat from a random one's. Both interfaces have In–As bonds. It was built from the ideal lattices, and r²SCAN relaxed its atoms and its period.", "method": "Plane-wave PAW DFT in our DFT code, with waves that fade out about a cutoff of 510 eV and end at 561, the one k-point (¼, ¼, ¼) and 0.01 eV of Gaussian smearing. The meta-GGA r²SCAN and the screened hybrid HSE06 each relaxed all the atoms, at a fixed lattice. The learned potential PET-MAD, which knows no charge, relaxed 46 starts near this site and proposed 10 forms. Rough neutral single points, and then the relaxed states' orbitals, suggested which charges could be stable with the Fermi level between about -0.5 and 1.2 eV on HSE06's scale below. No charge past ±4 was tried, nor past ±2 in a cell that differs from the clean one only by an O atom or an added H. r²SCAN relaxed the likeliest forms, and some that were built by rule, with the charge +4, +3, +2, +1, 0, −1 or −2. In each charge that it held, it also relaxed any new form among the lowest two that another learned potential found from those forms and 32 or more distortions. That search had two rounds, whose starts and forms are counted together, repeats included. The second had more and other distortions, and handed up to twice as many forms to r²SCAN. HSE06 relaxed the lowest of them and further starts, with the charge +2, +1, 0, −1 or −2. Each charge's lowest state was then solved again, in every functional, with a free spin and a search for lower electronic states. A charge counts only if it stays at the defect. Its periodic images are removed by this study's own solution of Komsa and Pasquarello's model, with a Gaussian charge and a fitted dipole between layers of calculated permittivity, lined up at the far atoms. As a check, HSE06 relaxed each state again in a cell of twice the area, without that search. A layer's band edges are calculated apart, in the same functional on a k-mesh, and lined up by the potential at its inner atoms. They are the bulk material's, and lack a thin layer's confinement, though a monolayer's are those of the lone sheet. A crystal's have r²SCAN's shift from spin–orbit coupling, which nothing else has, and a glass's lie in the tails of its bands. No energy has vibrations or temperature.", "known_errors": "Against 10 measured levels of dangling bonds at Si and SiC under SiO₂, HSE06 was 0.58 eV off on average (28% of the gap). That failed our check, as it did no better between like cases than predicting no change. On Si its +1/0 levels were on average 0.31 eV too low (28%), and its 0/−1 levels 0.13 eV too high (12%). On SiC those of a C adatom over a second-layer C, which may not be the measured centre, were 2.01 eV too high (62%). Against 46 measured levels of main-group defects in bulk crystals, placed in the middle of such stacks' channels, HSE06 gave a value for 43, and was 0.13 eV off on average (7% of the gap). That missed our marks, but beat predicting no change between like cases. Against 24 measured levels of transition metals placed likewise, HSE06 was 0.18 eV off on average (13% of the gap). That passed our check. Against 7 measured valence offsets of heterojunctions, HSE06 was 0.12 eV off on average (23% of their size). That missed our marks, but beat predicting no change between like cases. HSE06's isotropic hyperfine couplings were a median of 22% from 9 measured ones. That missed our marks, but beat predicting no change between like cases. This stack's HSE06 barrier for holes from In₀.₅Ga₀.₅As into InP, as a mean over its interfaces, is 0.11 eV (33%) over the median of 3 laboratories' measurements. A 4×4 k-mesh moved r²SCAN's formation energies of seven defects by up to 0.03 eV (about 1%) in a stack on Si that is 12 Å wide, and a Si vacancy's by 0.18 eV (about 5%) in one of 11 Å. The search for forms had one round unless the method says two, and it can miss a lower one, above all in a glass. After one round, a harder search put some charge over 0.1 eV lower in r²SCAN in 18 of 70 random defects, by 0.55 eV on average (19% of those formation energies) and up to 1.3. After two, a third round did so in 8 of 50 others, by 0.47 eV on average (23% of those formation energies) and up to 1.0. A state with fewer than two unpaired electrons had our DFT code's light search for lower electronic states, and its standard one lowered none of 180 such states. In 139 defects, VASP's r²SCAN levels on the same structures differed by 0.02 eV on average (0.8% of the first layer's HSE06 gap).", "notes": ["A cell of twice the area moves HSE06's energy of charge +2 by +0.19 eV, so the values aren't converged to better than that.", "At a level outside the gap of In₀.₅Ga₀.₅As, one of the two charges would in time give its carrier to those bands. It stays at the defect here, since this thin cell's gap is wider or its own atoms hold it."], "conventions": "Edges, levels and orbitals count from each functional's own valence edge of In₀.₅Ga₀.₅As, where that layer comes nearest to the defect. A formation energy has the Fermi level there, and exchanges atoms with tetragonal In and black P. A solid element has its r²SCAN structure, a dense k-mesh, and no spin unless it's Cr, Mn, Fe, Co or Ni. A hybrid's energy for a metal is a doubtful zero, as the program often warned there of an unstable state, and its search lowered Co and Ni by 0.1 to 0.3 eV an atom. Atoms keep their numbers in the clean stack. The near atoms' places count from the defect's centre, with z across the layers. Each is at its periodic image nearest that, so a bond may cross the cell's edge. An IAO charge is an atom's charge in our DFT code's intrinsic atomic orbitals. A distortion includes any shift of whole layers against each other, which so small a cell can exaggerate.", "the_site_in_the_clean_stack_in_HSE06": {"atoms": [{"atom": "P146", "bonds_angstrom": ["In 2.554", "In 2.556", "In 2.556", "In 2.557"], "bond_angles_degrees": [109.4, 109.4, 109.4, 109.4, 109.5, 109.7], "iao_charge": -0.32}]}, "band_edges_eV": {"HSE06": {"In₀.₅Ga₀.₅As": {"valence": 0.0, "conduction": 0.51}, "InP": {"valence": -0.46, "conduction": 0.86}}, "HISS": {"In₀.₅Ga₀.₅As": {"valence": 0.0, "conduction": 0.83}, "InP": {"valence": -0.5, "conduction": 1.2}}, "TASK": {"In₀.₅Ga₀.₅As": {"valence": 0.0, "conduction": 0.82}, "InP": {"valence": -0.47, "conduction": 1.32}}, "r²SCAN": {"In₀.₅Ga₀.₅As": {"valence": 0.0, "conduction": 0.19}, "InP": {"valence": -0.42, "conduction": 0.58}}, "G₀W₀ from HSE06, in the bulk crystal, on HSE06's scale, with no like correction to the defect's levels": {"known_error": "G₀W₀'s edges aren't shown to be better than the hybrids'. It has no vertex terms or vibrations, its gap of Si is 1.41 eV, or 26% over the 1.12 measured at room temperature, and a start from r²SCAN made seven crystals' gaps 6 to 15% narrower.", "In₀.₅Ga₀.₅As": {"valence": -0.54, "conduction": 0.13}, "InP": {"valence": -1.03, "conduction": 0.44}}}, "lowest held charges as the Fermi level rises through the gap of In₀.₅Ga₀.₅As": {"HSE06": ["+1", "0", "−1"], "HISS": ["+1", "0", "−1"], "TASK": ["+1", "0", "−1"], "r²SCAN": ["0"]}, "charge_transition_levels": [{"charges": "+2/+1", "eV": {"HSE06": -0.22, "HISS": -0.23, "TASK": -0.45, "r²SCAN": -0.3}, "against In₀.₅Ga₀.₅As": {"under the valence edge": ["HSE06", "HISS", "TASK", "r²SCAN"]}, "in_HSE06": {"both_charges_can_be_the_lowest": true, "mass_weighted_distortion_angstrom_root_u": 5.7, "from the edges of In₀.₅Ga₀.₅As, eV": {"over_valence": -0.22, "under_conduction": 0.73}, "from the edges of InP, eV": {"over_valence": 0.24, "under_conduction": 1.08}, "at the fixed atoms of charge +2": {"vertical_level_eV": 0.09, "relaxation_energy_eV": 0.3}, "eV in a cell of twice the area": -0.41}}, {"charges": "+1/0", "eV": {"HSE06": 0.14, "HISS": 0.25, "TASK": 0.08, "r²SCAN": -0.04}, "against In₀.₅Ga₀.₅As": {"in the gap": ["HSE06", "HISS", "TASK"], "under the valence edge": ["r²SCAN"]}, "in_HSE06": {"both_charges_can_be_the_lowest": true, "mass_weighted_distortion_angstrom_root_u": 3.2, "from the edges of In₀.₅Ga₀.₅As, eV": {"over_valence": 0.14, "under_conduction": 0.37}, "from the edges of InP, eV": {"over_valence": 0.6, "under_conduction": 0.72}, "at the fixed atoms of charge +1": {"vertical_level_eV": 0.41, "relaxation_energy_eV": 0.26}, "at the fixed atoms of charge 0": {"vertical_level_eV": -0.08, "relaxation_energy_eV": 0.23}, "eV in a cell of twice the area": 0.22}}, {"charges": "0/−1", "eV": {"HSE06": 0.47, "HISS": 0.6, "TASK": 0.43, "r²SCAN": 0.27}, "against In₀.₅Ga₀.₅As": {"in the gap": ["HSE06", "HISS", "TASK"], "over the conduction edge": ["r²SCAN"]}, "in_HSE06": {"both_charges_can_be_the_lowest": true, "mass_weighted_distortion_angstrom_root_u": 3.5, "from the edges of In₀.₅Ga₀.₅As, eV": {"over_valence": 0.47, "under_conduction": 0.05}, "from the edges of InP, eV": {"over_valence": 0.93, "under_conduction": 0.39}, "at the fixed atoms of charge 0": {"vertical_level_eV": 0.69, "relaxation_energy_eV": 0.22}, "at the fixed atoms of charge −1": {"vertical_level_eV": 0.26, "relaxation_energy_eV": 0.21}, "eV in a cell of twice the area": 0.51}}, {"charges": "−1/−2", "eV": {"HSE06": 0.88, "HISS": 1.03, "TASK": 0.87, "r²SCAN": 0.69}, "against In₀.₅Ga₀.₅As": {"over the conduction edge": ["HSE06", "HISS", "TASK", "r²SCAN"]}, "in_HSE06": {"both_charges_can_be_the_lowest": true, "mass_weighted_distortion_angstrom_root_u": 3.1, "from the edges of In₀.₅Ga₀.₅As, eV": {"over_valence": 0.88, "under_conduction": -0.36}, "from the edges of InP, eV": {"over_valence": 1.34, "under_conduction": -0.02}, "at the fixed atoms of charge −1": {"vertical_level_eV": 1.11, "relaxation_energy_eV": 0.23}, "at the fixed atoms of charge −2": {"vertical_level_eV": 0.66, "relaxation_energy_eV": 0.22}, "eV in a cell of twice the area": 0.8}}], "U = E(q+1) + E(q−1) − 2E(q), in eV, by q": {"+1": {"HSE06": 0.36, "HISS": 0.48, "TASK": 0.53, "r²SCAN": 0.26}, "0": {"HSE06": 0.33, "HISS": 0.35, "TASK": 0.35, "r²SCAN": 0.31}, "−1": {"HSE06": 0.41, "HISS": 0.43, "TASK": 0.44, "r²SCAN": 0.42}}, "charge_states": [{"charge": "+2", "formation_energy_eV": {"HSE06": 3.1, "HISS": 3.04, "r²SCAN": 3.15}, "in_HSE06": {"net_spin_moment_mu_B": 0, "atoms": [{"atom": "In193", "bonds_angstrom": {"In142": 2.732, "In138": 2.76, "In154": 3.2, "In158": 3.203}, "bond_angles_degrees": [102.4, 105.7, 105.8, 108.2, 108.2, 124.4], "iao_charge": 0.13}], "new_bonds_angstrom": {"In138–In193": 2.76, "In142–In193": 2.73, "In154–In193": 3.2, "In158–In193": 3.2}, "largest_move_of_a_host_atom_angstrom": {"within 5 Å": 0.51, "beyond": 0.1}, "localised_orbitals": [{"eV": 0.07, "spin": "both", "filling": 0.0, "share_on_the_near_atoms": 0.76, "largest_shares": {"In193": 0.27, "In158": 0.08, "In154": 0.07, "In138": 0.06}}, {"eV": 0.29, "spin": "both", "filling": 0.0, "share_on_the_near_atoms": 0.81, "largest_shares": {"In193": 0.29, "In154": 0.12, "In158": 0.11, "P152": 0.06}}], "included_correction_for_periodic_images_eV": 0.1, "near_atoms_angstrom": {"In193": [0.01, 0.01, -0.18], "In142": [1.71, 1.71, -1.48], "In138": [-1.73, -1.73, -1.45], "In154": [-1.79, 1.73, 1.82], "In158": [1.74, -1.8, 1.82], "P129": [-0.03, -2.96, -2.92], "P136": [-2.97, -0.04, -2.92], "P134": [2.96, 0.01, -2.94], "P130": [0.03, 2.97, -2.94], "P152": [-2.98, 2.95, -0.02], "P149": [2.95, -2.98, -0.02], "P162": [0.03, 2.95, 3.01], "P166": [2.95, 0.03, 3.01], "P168": [-3.02, -0.06, 3.03], "P161": [-0.06, -3.02, 3.03], "P150": [3.08, 3.08, 0.08], "P151": [-3.1, -3.11, 0.09]}}, "change of HSE06's formation energy in a cell of twice the area, eV": 0.19, "higher_forms_without_the_electronic_search": {"r²SCAN": [{"eV_higher": 0.04, "net_spin_moment_mu_B": 0, "new_bonds_angstrom": {"In138–In193": 2.78, "In142–In193": 2.71, "In154–In193": 3.06, "In158–In193": 2.93}}]}}, {"charge": "+1", "formation_energy_eV": {"HSE06": 2.88, "HISS": 2.81, "r²SCAN": 2.86}, "in_HSE06": {"net_spin_moment_mu_B": 3, "atoms": [{"atom": "In193", "bonds_angstrom": {"In154": 2.846, "In158": 2.847, "In138": 2.856, "In142": 2.86}, "bond_angles_degrees": [108.8, 109.4, 109.6, 109.6, 109.7, 109.7], "iao_charge": -0.04}], "new_bonds_angstrom": {"In138–In193": 2.86, "In142–In193": 2.86, "In154–In193": 2.85, "In158–In193": 2.85}, "largest_move_of_a_host_atom_angstrom": {"within 5 Å": 0.3, "beyond": 0.07}, "hirshfeld_spins": {"In193": 0.85, "In142": 0.23, "In138": 0.23, "In154": 0.22}, "hyperfine_couplings_MHz": [{"atom": "In142", "isotope": "In-115", "isotropic": 128.5, "principal_values": [95.0, 95.3, 195.3]}, {"atom": "In138", "isotope": "In-115", "isotropic": 128.3, "principal_values": [94.8, 95.1, 195.1]}, {"atom": "In193", "isotope": "In-115", "isotropic": -185.5, "principal_values": [-187.1, -185.8, -183.5]}, {"atom": "In154", "isotope": "In-115", "isotropic": 105.8, "principal_values": [72.7, 72.9, 171.9]}], "localised_orbitals": [{"eV": 0.38, "spin": "down", "filling": 0.0, "share_on_the_near_atoms": 0.76, "largest_shares": {"In193": 0.24, "In142": 0.15, "In138": 0.12, "P150": 0.05}}, {"eV": 0.46, "spin": "down", "filling": 0.0, "share_on_the_near_atoms": 0.77, "largest_shares": {"In193": 0.25, "In138": 0.09, "In158": 0.08, "In154": 0.06}}, {"eV": 0.59, "spin": "down", "filling": 0.0, "share_on_the_near_atoms": 0.81, "largest_shares": {"In193": 0.26, "In154": 0.14, "In158": 0.13, "P152": 0.07}}], "included_correction_for_periodic_images_eV": 0.03, "near_atoms_angstrom": {"In193": [-0.01, -0.02, 0.05], "In142": [1.63, 1.63, -1.61], "In138": [-1.66, -1.66, -1.61], "In154": [-1.66, 1.63, 1.69], "In158": [1.63, -1.66, 1.7], "P134": [2.98, -0.04, -2.96], "P150": [2.98, 2.97, 0.06], "P130": [-0.02, 2.99, -2.96], "P129": [0.01, -3.0, -2.96], "P136": [-3.02, -0.01, -2.96], "P152": [-3.01, 2.98, 0.03], "P149": [2.98, -3.01, 0.03], "P151": [-3.0, -3.0, 0.06], "P162": [0.0, 2.97, 3.05], "P166": [2.98, 0.0, 3.05], "P168": [-3.02, -0.02, 3.05], "P161": [-0.02, -3.02, 3.05]}}, "change of HSE06's formation energy in a cell of twice the area, eV": 0.0, "higher_forms_without_the_electronic_search": {"HSE06": [{"eV_higher": 0.04, "net_spin_moment_mu_B": 1, "new_bonds_angstrom": {"In138–In193": 2.74, "In142–In193": 2.7, "In154–In193": 3.22, "In158–In193": 2.85}}], "r²SCAN": [{"eV_higher": 0.04, "net_spin_moment_mu_B": 1, "new_bonds_angstrom": {"In138–In193": 2.74, "In142–In193": 2.7, "In154–In193": 3.07, "In158–In193": 2.84}}]}}, {"charge": "0", "formation_energy_eV": {"HSE06": 3.02, "HISS": 3.06, "r²SCAN": 2.82}, "in_HSE06": {"net_spin_moment_mu_B": 2, "atoms": [{"atom": "In193", "bonds_angstrom": {"In142": 2.696, "In138": 2.728, "In154": 2.828, "In158": 2.83}, "bond_angles_degrees": [107.4, 107.4, 108.0, 109.4, 109.5, 115.0], "iao_charge": -0.18}], "new_bonds_angstrom": {"In138–In193": 2.73, "In142–In193": 2.7, "In154–In193": 2.83, "In158–In193": 2.83}, "largest_move_of_a_host_atom_angstrom": {"within 5 Å": 0.25, "beyond": 0.07}, "hirshfeld_spins": {"In193": 0.54, "In154": 0.23, "In158": 0.23, "In138": 0.11}, "hyperfine_couplings_MHz": [{"atom": "In154", "isotope": "In-115", "isotropic": 312.5, "principal_values": [258.7, 259.2, 419.7]}, {"atom": "In158", "isotope": "In-115", "isotropic": 310.5, "principal_values": [256.9, 257.4, 417.3]}, {"atom": "In193", "isotope": "In-115", "isotropic": -143.2, "principal_values": [-281.8, -76.6, -71.3]}, {"atom": "In138", "isotope": "In-115", "isotropic": 139.7, "principal_values": [117.0, 118.4, 183.6]}], "localised_orbitals": [{"eV": -0.23, "spin": "up", "filling": 1.0, "share_on_the_near_atoms": 0.68, "largest_shares": {"In193": 0.2, "In142": 0.13, "In138": 0.09, "P150": 0.05}}, {"eV": -0.17, "spin": "up", "filling": 1.0, "share_on_the_near_atoms": 0.69, "largest_shares": {"In193": 0.21, "In158": 0.07, "In138": 0.07, "In154": 0.05}}, {"eV": -0.05, "spin": "down", "filling": 1.0, "share_on_the_near_atoms": 0.74, "largest_shares": {"In193": 0.22, "In142": 0.14, "In138": 0.11, "P150": 0.05}}, {"eV": 0.67, "spin": "down", "filling": 0.0, "share_on_the_near_atoms": 0.77, "largest_shares": {"In193": 0.23, "In138": 0.09, "In158": 0.09, "In154": 0.07}}, {"eV": 0.84, "spin": "down", "filling": 0.0, "share_on_the_near_atoms": 0.8, "largest_shares": {"In193": 0.24, "In154": 0.14, "In158": 0.13, "P152": 0.07}}], "included_correction_for_periodic_images_eV": 0.0, "near_atoms_angstrom": {"In193": [0.0, 0.0, 0.0], "In142": [1.6, 1.6, -1.47], "In138": [-1.63, -1.63, -1.45], "In154": [-1.65, 1.59, 1.66], "In158": [1.59, -1.65, 1.66], "P129": [-0.03, -2.98, -2.93], "P134": [2.98, 0.01, -2.95], "P136": [-2.99, -0.04, -2.93], "P130": [0.02, 2.99, -2.95], "P152": [-3.0, 2.97, 0.02], "P149": [2.98, -3.0, 0.02], "P162": [0.0, 2.96, 3.03], "P166": [2.97, 0.0, 3.03], "P150": [3.03, 3.03, 0.05], "P168": [-3.03, -0.03, 3.05], "P161": [-0.03, -3.03, 3.05], "P151": [-3.06, -3.06, 0.07]}}, "change of HSE06's formation energy in a cell of twice the area, eV": 0.08, "higher_forms_without_the_electronic_search": {"HSE06": [{"eV_higher": 0.03, "net_spin_moment_mu_B": 0, "new_bonds_angstrom": {"In138–In193": 2.67, "In142–In193": 2.67, "In154–In193": 2.91, "In158–In193": 2.85}}], "r²SCAN": [{"eV_higher": 0.04, "net_spin_moment_mu_B": 0, "new_bonds_angstrom": {"In138–In193": 2.67, "In142–In193": 2.67, "In154–In193": 2.87, "In158–In193": 2.83}}]}}, {"charge": "−1", "formation_energy_eV": {"HSE06": 3.49, "HISS": 3.66, "r²SCAN": 3.09}, "in_HSE06": {"net_spin_moment_mu_B": 1, "atoms": [{"atom": "In193", "bonds_angstrom": {"In138": 2.66, "In142": 2.662, "In158": 2.736, "In154": 2.753}, "bond_angles_degrees": [102.8, 110.4, 110.5, 110.7, 111.0, 111.2], "iao_charge": -0.32}], "new_bonds_angstrom": {"In138–In193": 2.66, "In142–In193": 2.66, "In154–In193": 2.75, "In158–In193": 2.74}, "largest_move_of_a_host_atom_angstrom": {"within 5 Å": 0.2, "beyond": 0.09}, "hirshfeld_spins": {"In193": 0.26, "In154": 0.16, "In158": 0.13, "P152": 0.08}, "hyperfine_couplings_MHz": [{"atom": "In154", "isotope": "In-115", "isotropic": 807.0, "principal_values": [725.4, 731.3, 964.2]}, {"atom": "In158", "isotope": "In-115", "isotropic": 681.9, "principal_values": [615.4, 621.9, 808.4]}, {"atom": "In193", "isotope": "In-115", "isotropic": -95.0, "principal_values": [-231.7, -227.4, 174.1]}, {"atom": "P152", "isotope": "P-31", "isotropic": 103.2, "principal_values": [69.8, 71.4, 168.3]}], "localised_orbitals": [{"eV": 0.16, "spin": "up", "filling": 1.0, "share_on_the_near_atoms": 0.75, "largest_shares": {"In193": 0.22, "In138": 0.17, "In142": 0.08, "P151": 0.05}}, {"eV": 0.21, "spin": "down", "filling": 1.0, "share_on_the_near_atoms": 0.76, "largest_shares": {"In193": 0.22, "In142": 0.15, "In138": 0.12, "P150": 0.05}}, {"eV": 0.26, "spin": "up", "filling": 1.0, "share_on_the_near_atoms": 0.77, "largest_shares": {"In193": 0.21, "In154": 0.12, "In158": 0.12, "P149": 0.08}}, {"eV": 0.28, "spin": "down", "filling": 1.0, "share_on_the_near_atoms": 0.76, "largest_shares": {"In193": 0.22, "In158": 0.09, "In138": 0.08, "In154": 0.06}}, {"eV": 1.06, "spin": "down", "filling": 0.0, "share_on_the_near_atoms": 0.8, "largest_shares": {"In193": 0.23, "In154": 0.15, "In158": 0.13, "P152": 0.07}}], "included_correction_for_periodic_images_eV": 0.03, "near_atoms_angstrom": {"In193": [-0.01, -0.02, -0.01], "In142": [1.53, 1.54, -1.52], "In138": [-1.57, -1.55, -1.52], "In158": [1.5, -1.52, 1.71], "In154": [-1.54, 1.51, 1.7], "P149": [2.93, -2.95, 0.07], "P152": [-2.95, 2.93, 0.06], "P134": [2.99, 0.0, -2.98], "P150": [2.99, 2.99, 0.02], "P129": [-0.03, -3.02, -2.98], "P130": [0.01, 3.01, -2.98], "P136": [-3.04, -0.04, -2.99], "P151": [-3.01, -3.02, 0.02], "P162": [0.01, 3.0, 3.07], "P166": [3.01, 0.01, 3.08], "P168": [-3.04, -0.03, 3.07], "P161": [-0.02, -3.05, 3.08]}}, "change of HSE06's formation energy in a cell of twice the area, eV": 0.12}, {"charge": "−2", "formation_energy_eV": {"HSE06": 4.37, "HISS": 4.69, "r²SCAN": 3.78}, "in_HSE06": {"net_spin_moment_mu_B": 0, "atoms": [{"atom": "In193", "bonds_angstrom": {"In154": 2.641, "In158": 2.643, "In138": 2.647, "In142": 2.65}, "bond_angles_degrees": [107.9, 109.3, 109.4, 109.6, 109.7, 110.9], "iao_charge": -0.45}], "new_bonds_angstrom": {"In138–In193": 2.65, "In142–In193": 2.65, "In154–In193": 2.64, "In158–In193": 2.64}, "largest_move_of_a_host_atom_angstrom": {"within 5 Å": 0.1, "beyond": 0.1}, "localised_orbitals": [{"eV": 0.49, "spin": "both", "filling": 1.0, "share_on_the_near_atoms": 0.76, "largest_shares": {"In193": 0.21, "In142": 0.16, "In138": 0.12, "P150": 0.06}}, {"eV": 0.56, "spin": "both", "filling": 1.0, "share_on_the_near_atoms": 0.77, "largest_shares": {"In193": 0.21, "In138": 0.1, "In158": 0.08, "In154": 0.07}}, {"eV": 0.71, "spin": "both", "filling": 1.0, "share_on_the_near_atoms": 0.79, "largest_shares": {"In193": 0.21, "In154": 0.14, "In158": 0.13, "P152": 0.08}}], "included_correction_for_periodic_images_eV": 0.13, "near_atoms_angstrom": {"In193": [-0.02, -0.02, 0.07], "In142": [1.5, 1.5, -1.48], "In138": [-1.53, -1.53, -1.49], "In154": [-1.55, 1.52, 1.57], "In158": [1.52, -1.55, 1.57], "P150": [2.98, 2.97, 0.03], "P134": [2.99, -0.01, -2.97], "P130": [0.0, 3.0, -2.97], "P129": [-0.02, -3.02, -2.97], "P136": [-3.03, -0.04, -2.97], "P151": [-3.0, -3.01, 0.03], "P152": [-3.02, 3.0, 0.06], "P149": [3.0, -3.03, 0.05], "P162": [-0.03, 2.99, 3.06], "P166": [2.99, -0.03, 3.06], "P168": [-3.03, 0.01, 3.06], "P161": [0.01, -3.04, 3.06]}}, "change of HSE06's formation energy in a cell of twice the area, eV": 0.04}], "to_add_to_HSE06's_formation_energies_eV": {"with P from InP that is in equilibrium with the element In": -0.67, "with In from InP that is in equilibrium with the element P": 0.67}, "charges_tried_and_not_held": {"r²SCAN": {"+4": "a hole lay in the stack's own filled states, wholly or in part", "+3": "a hole lay in the stack's own filled states, wholly or in part"}}, "agreement_of_the_functionals": {"formation_energies_of_one_sign": "5 of 5"}, "run_times": ["r²SCAN relaxation in our DFT code, 20 runs (192 atoms): 85 to 914 s each on 16 vCPUs (AMD EPYC, AMD EPYC 9755, Intel Xeon).", "search of the defect's forms with the learned potential PET-MAD, 2 runs (192 atoms): 68 to 121 s each on 16 vCPUs (AMD EPYC).", "r²SCAN single point with a search for lower states in our DFT code, 6 runs (192 atoms): 127 to 999 s each on 32 vCPUs (AMD EPYC, Intel Xeon).", "r²SCAN rough single points on the proposed forms in our DFT code, 2 runs (192 atoms): 50 to 201 s each on 16 vCPUs (AMD EPYC).", "r²SCAN relaxation in our DFT code, 15 runs (192 atoms): 211 to 882 s each on 32 vCPUs (AMD EPYC, AMD EPYC 9755, Intel Xeon).", "relaxations with a learned potential, and not DFT, 10 runs (192 atoms): 2 to 11 s each on one shared H100.", "HSE06 relaxation in our DFT code, 8 runs (192 atoms): 258 to 1,234 s each on 32 vCPUs (AMD EPYC, Intel Xeon).", "HSE06 single point with a search for lower states in our DFT code (192 atoms): 58 s on one H200.", "HSE06 single point with a search for lower states in our DFT code, 12 runs (192 atoms): 59 to 648 s each on one H100.", "HISS single point with a search for lower states in our DFT code, 6 runs (192 atoms): 75 to 190 s each on one H100.", "TASK single point with a search for lower states in our DFT code, 5 runs (192 atoms): 16 to 44 s each on one H100.", "TASK single point with a search for lower states in our DFT code (192 atoms): 143 s on 32 vCPUs (AMD EPYC).", "HSE06 relaxation in our DFT code, 6 runs (384 atoms): 59 to 341 s each on one H100."]}